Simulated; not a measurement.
{"formula": "C11H8BrN3O", "space_group": "P-1", "property": "relaxed structure and formation energy", "method": {"name": "r²SCAN+rVV10", "program": "dft", "known_error": "On molecular and organic crystals with hydrogen in our tests, none with a Hubbard U, it put 14 formation energies 0.1 eV per atom below their measured enthalpies, and made volumes 5% too small, on average. Its competing phases and elements may have used any of our builds. Put on one zero, their energies agreed within 0.13 meV per atom in nine of ten, but about one magnetic run in fifty ended in another state."}, "notes": ["The hull is built from a list of measured and predicted phases of these elements, in the same method. Most of those were relaxed by a learned potential and then loosely by DFT, which in a few left the potential's cell as it was.", "The formation energy leaves out zero-point energy, which matters with so much hydrogen, and in our tests those of compounds rich in N–H bonds lay 0.06 to 0.19 eV per atom below their measured enthalpies.", "The cohesive energy is relative to free atoms, and not to free molecules.", "An organic compound can lie far above the hull and still keep, since its bonds change only over high barriers.", "The groups are judged by their atoms' distances, and leave out bonds to metals.", "A label such as C1 counts that element's sites, in the structure's order.", "The formation energy is relative to graphite, H₂ molecules, O₂ molecules, N₂ molecules and solid Br₂.", "Our list of phases has no other structure of this formula, so none was compared.", "In a crystal of molecules, the gap in r²SCAN+rVV10 was typically 35 to 45% narrower than by G₀W₀ in our tests."], "structure": {"cell": {"a": 7.086, "b": 7.292, "c": 9.699, "alpha": 92.24, "beta": 95.92, "gamma": 89.86}, "sites": [["C", "2i", 0.0939, 0.0479, 0.3311], ["C", "2i", 0.1022, 0.026, 0.1883], ["C", "2i", 0.2069, 0.3377, 0.3248], ["C", "2i", 0.2147, 0.3154, 0.1825], ["C", "2i", 0.2677, 0.5171, 0.3956], ["C", "2i", 0.2836, 0.6323, 0.7733], ["C", "2i", 0.3028, 0.6608, 0.6331], ["C", "2i", 0.3186, 0.7705, 0.8747], ["C", "2i", 0.3626, 0.8347, 0.5986], ["C", "2i", 0.3741, 0.9428, 0.8375], ["C", "2i", 0.3969, 0.9735, 0.6999], ["H", "2i", 0.0437, 0.9374, 0.3897], ["H", "2i", 0.0581, 0.8984, 0.1332], ["H", "2i", 0.2171, 0.3976, 0.5708], ["H", "2i", 0.2646, 0.4266, 0.1248], ["H", "2i", 0.3012, 0.7435, 0.9818], ["H", "2i", 0.3789, 0.8582, 0.4915], ["H", "2i", 0.3964, 0.0521, 0.9162], ["H", "2i", 0.4414, 0.1076, 0.6714], ["O", "2i", 0.3181, 0.6452, 0.3298], ["N", "2i", 0.1455, 0.2041, 0.3997], ["N", "2i", 0.1615, 0.1597, 0.1134], ["N", "2i", 0.2605, 0.5183, 0.5354], ["Br", "2i", 0.2071, 0.3991, 0.8286]], "relaxed_in": "r²SCAN+rVV10", "before_relaxation": {"source": "a measured one from the Crystallography Open Database", "space_group": "P-1", "cell": {"a": 7.281, "b": 7.405, "c": 9.792, "alpha": 92.74, "beta": 95.62, "gamma": 91.15}, "sites": [["C", "2i", 0.0955, 0.0502, 0.3289], ["C", "2i", 0.1031, 0.0293, 0.1872], ["C", "2i", 0.2072, 0.3372, 0.3244], ["C", "2i", 0.2142, 0.3167, 0.183], ["C", "2i", 0.2674, 0.5166, 0.3962], ["C", "2i", 0.2828, 0.6321, 0.7708], ["C", "2i", 0.3026, 0.6603, 0.6325], ["C", "2i", 0.3164, 0.7701, 0.872], ["C", "2i", 0.3614, 0.8317, 0.5987], ["C", "2i", 0.3716, 0.9402, 0.836], ["C", "2i", 0.3949, 0.9701, 0.6999], ["H", "2i", 0.0524, 0.9519, 0.377], ["H", "2i", 0.065, 0.9166, 0.1418], ["H", "2i", 0.2248, 0.414, 0.5669], ["H", "2i", 0.257, 0.4151, 0.135], ["H", "2i", 0.3017, 0.748, 0.9651], ["H", "2i", 0.3786, 0.854, 0.506], ["H", "2i", 0.3934, 0.0358, 0.9043], ["H", "2i", 0.4341, 0.0864, 0.6756], ["O", "2i", 0.3165, 0.6427, 0.332], ["N", "2i", 0.1474, 0.2054, 0.3984], ["N", "2i", 0.1617, 0.161, 0.1132], ["N", "2i", 0.2603, 0.5166, 0.5347], ["Br", "2i", 0.2074, 0.4016, 0.825]]}}, "values": {"formation_energy_eV_per_atom": -0.05, "energy_above_hull_meV_per_atom": 291, "cohesive_energy_eV_per_atom": 5.14, "band_gap_eV": 2.62, "gap_is_direct": false, "least_direct_gap_eV": 2.66, "density_g_per_cm3": 1.85, "volume_Å3_per_atom": 10.38, "magnetic_order": "none", "covalent_groups_of_non_metals_per_formula_unit": {"C11H8BrN3O": 1}, "dimensions_of_bonding": 0, "is_polar": false, "nearest_neighbours_Å": {"H–N": 1.02, "C–H": 1.08, "C–O": 1.23, "C–N": 1.33, "C–C": 1.38, "C–Br": 1.9}, "neighbours": {"C1, C2 and C4": "1 H at 1.08 to 1.09 Å, 1 N at 1.33 Å and 1 C at 1.39 Å (N–C–C 121 to 122°)", "C3 and C7": "1 N at 1.34 to 1.39 Å and 2 C at 1.39 to 1.50 Å", "C5": "1 O at 1.23 Å, 1 N at 1.36 Å and 1 C at 1.50 Å", "C6": "2 C at 1.38 and 1.40 Å (122° apart) and 1 Br at 1.90 Å", "C8, C9, C10 and C11": "1 H at 1.08 Å and 2 C at 1.38 to 1.40 Å (C–C–C 119 to 121°)", "H1, H2, H4, H5, H6, H7 and H8": "1 C at 1.08 to 1.09 Å", "H3": "1 N at 1.02 Å, facing 1 N at 2.16 Å (N–H···N 110°)", "O": "1 C at 1.23 Å", "N1 and N2": "2 C at 1.33 to 1.34 Å (116° apart)", "N3": "1 H at 1.02 Å and 2 C at 1.36 and 1.39 Å (C–N–C 129°)", "Br": "1 C at 1.90 Å"}, "lowest_mixture_of_other_formulas": [{"formula": "C", "share_of_atoms": 0.417}, {"formula": "NH4Br", "space_group": "P-43m", "share_of_atoms": 0.25, "formation_energy_eV_per_atom": -0.6, "structure_is_from": "the Materials Project"}, {"formula": "NH4CH2O2N", "space_group": "Ibam", "share_of_atoms": 0.229, "formation_energy_eV_per_atom": -0.731, "structure_is_from": "the Materials Project"}, {"formula": "C3H6N6", "space_group": "P2_1/c", "share_of_atoms": 0.104, "formation_energy_eV_per_atom": -0.23}], "energy_above_that_mixture_meV_per_atom": 291}, "measured": ["Measured at 173 K: a = 7.281 Å, b = 7.405 Å, c = 9.792 Å, α = 92.74°, β = 95.62° and γ = 91.15° (Khavasi and Tehrani, CrystEngComm, 2013; COD 7210738). The relaxed volume is 5.1% smaller. In the measured cell, the relaxed fractional coordinates put every atom but H within 0.05 Å of its measured place, and every H within 0.19 Å. A measured place of H is often rough, above all where it was found with X-rays, which hardly see H and put it too near the atom that it is bonded to.", "Measured: volume 10.93 Å³/atom (173 K, diffraction).", "Measured: volume 11.07 Å³/atom (298 K, diffraction)."], "notes_on_the_results": {"notes": ["DFT reaches this structure both by itself and after a learned potential has taken the relaxation's first steps. No distortion of lower symmetry was looked for, except any that an order of spins or orbitals brings, so the crystal may be unstable against one.", "Its volume ends 5% smaller than in the measured structure from which it began. The calculation leaves out thermal and zero-point expansion.", "The strongest bonds, judged by their lengths, form separate C₁₁H₈ON₃Br groups, and the shortest contact between those is H–H at 2.15 Å. Between atoms other than H it is C–N at 3.31 Å.", "No moments survive from a start with parallel spins.", "The band gap is indirect, from Γ to a point near k = (0.23, 0.03, 0.38). The least direct gap lies at Γ. Here k is in the reciprocal axes of the conventional cell."]}, "run_times": {"relaxation_and_ground_state": ["The learned potential PET-MAD, first guess at the structure, which DFT may not use (48 atoms): 46 s on 4 vCPUs (AMD EPYC).", "r²SCAN+rVV10 single point, 2 runs (48 atoms, spin-polarised): 15 s (24 k-points) and 18 s (18 k-points) on 16 vCPUs (Intel Xeon).", "r²SCAN+rVV10 relaxation, 5 runs (48 atoms): from 17 s (12 k-points, 10 steps) to 64 s (18 k-points, 15 steps) on 16 vCPUs (Intel Xeon), summing to 2.6 min.", "r²SCAN+rVV10 single point with band energies, 2 runs (48 atoms, 24 k-points): 12 s (bands at 22 k-points) and 22 s (bands at 89 k-points) on 16 vCPUs (Intel Xeon).", "Together these used 63 vCPU-minutes."]}}